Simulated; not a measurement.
{"material": "amorphous Si₅₂Al₄₈ oxynitride with 35% N", "family": "silicate glasses and oxynitrides", "design": {"base": "Si", "second": "Al", "second_percent": 48, "third": null, "third_percent": 0, "fourth": null, "fourth_percent": 0, "nitrogen": 35}, "nominal_atomic_percent": {"Al": 19.22, "N": 20.99, "O": 38.98, "Si": 20.82}, "method": "One cell of this glass, which learned potentials quenched from the melt and DFT then relaxed. One cell's values scatter about the glass's. Springs kept the hot anions from pairing. So fast a quench leaves more disorder than a real glass has, and the composition may really crystallise or unmix. VASP then calculated the cells in r²SCAN+rVV10 at one k-point, without spin. A cell counts as relaxed if no force is over 0.15 eV/Å. A learned potential proposes how the ions follow a strain or a field, and directions in which it slides are pinned. That can leave one cell's modulus a fifth too high. The moduli are Voigt's averages, an upper bound. Neighbours are counted within 1.32 times the cation's usual distance to its three nearest anions, and their means are over the cations. The mean bond length averages each kind of bond's median. The formation energy is from the elements' crystals and molecules, whose runs had their own cutoff and k-meshes, with no correction. The electrons' responses are plain r²SCAN's. The spectrum is of independent electrons on a finer mesh, with the empty bands raised by HSE06's shift. Tauc's line is fitted where α is 30,000 to 200,000 per cm, and no gap is given where it ends well below the cells' lowest transitions. The index is at 633 nm, from ε∞ in a finite field, with that spectrum's dispersion.", "check_against_measurements": {"summary": "Against measurements on dense films and bulk glasses of oxides and oxynitrides, this method's mean error, and its root-mean-square error in a change, were: density 1% low and 5% (45 cases); Young's modulus 18% low and 21% (29 cases); index 1% high and 3% (34 cases); dielectric constant κ 3% low and 37% (76 cases); Tauc gap 13% low and 23% (31 cases, and 1 with no value). Over amorphous materials of all sorts, they were 1% high and 2% for 50 bond lengths, and 1% high and 13% for 53 coordination numbers. No formation energy or thermal conductivity was compared.", "properties": {"density": {"bar": "met", "least_change_taken_as_resolved": "12%"}, "Young's modulus": {"bar": "missed, with an error in a change of 21% (23% among films), against a bar of 11% and 64% for predicting no change", "least_change_taken_as_resolved": "26%"}, "refractive index": {"bar": "missed, with an error in a change of 4.1% among films, against a bar of 3.5% and 19% for predicting no change", "least_change_taken_as_resolved": "7%"}, "dielectric constant κ": {"bar": "missed, with an error in a change of 37% (45% among films), against a bar of 15% and 90% for predicting no change", "least_change_taken_as_resolved": "57%"}, "Tauc gap": {"bar": "missed, with an error in a change of 23%, against a bar of 9% and 39% for predicting no change", "least_change_taken_as_resolved": "26%"}, "mean bond length": {"bar": "missed, with an error in a change of 2.7% among films, against a bar of 2% and 22% for predicting no change", "least_change_taken_as_resolved": "4%"}, "mean coordination number": {"bar": "missed, with an error in a change of 13% (15% among films), against a bar of 10% and 69% for predicting no change", "least_change_taken_as_resolved": "17%"}}}, "atoms_in_the_cell": {"Al": 20, "N": 22, "O": 39, "Si": 21}, "density_g_per_cm3": 2.864, "youngs_modulus_gpa": 148.611, "mean_coordination": 4.171, "mean_bond_length_angstrom": 1.766, "formation_energy_ev_per_atom": -2.305, "bulk_modulus_gpa": 100.052, "shear_modulus_gpa": 59.328, "failures": [], "structure_from_the_learned_potential": {"cubic_cell_side_angstrom": 10.628, "positions_angstrom": {"Al": [[10.446, 1.048, 5.323], [8.624, 4.699, 6.496], [6.099, 5.719, 7.393], [0.412, 4.845, 8.567], [2.808, 7.803, 0.393], [8.077, 9.917, 3.936], [8.935, 10.064, 6.703], [10.579, 7.764, 9.735], [5.584, 8.013, 10.56], [1.936, 2.636, 9.672], [6.266, 7.331, 2.63], [8.2, 4.493, 3.688], [5.813, 1.755, 2.856], [4.969, 4.538, 2.598], [10.628, 5.94, 5.477], [8.285, 6.438, 9.373], [9.874, 4.024, 0.883], [3.926, 9.476, 2.559], [9.723, 1.633, 9.925], [5.238, 2.962, 0.071]], "N": [[6.687, 5.439, 2.868], [9.83, 4.477, 2.707], [7.157, 8.298, 3.806], [3.529, 3.496, 10.062], [9.472, 2.271, 0.954], [7.774, 9.429, 7.919], [8.589, 0.675, 5.278], [7.77, 5.165, 8.061], [6.586, 9.545, 10.609], [2.09, 5.526, 8.591], [0.981, 7.574, 0.552], [7.85, 0.228, 2.366], [8.768, 5.934, 5.056], [8.212, 4.863, 0.048], [6.493, 1.721, 0.898], [0.92, 0.91, 9.745], [4.425, 2.827, 2.358], [6.22, 3.214, 9.15], [2.442, 9.504, 1.397], [9.123, 8.768, 5.314], [6.674, 7.249, 6.397], [0.772, 10.217, 4.724]], "O": [[1.745, 3.461, 2.599], [5.718, 4.204, 6.587], [2.917, 7.923, 7.529], [2.305, 1.63, 0.962], [1.811, 2.677, 7.837], [3.774, 5.293, 3.587], [5.197, 0.02, 2.247], [0.19, 2.559, 4.585], [0.775, 7.462, 5.59], [4.747, 8.035, 1.834], [0.111, 10.212, 1.376], [5.568, 4.58, 0.826], [0.411, 8.999, 8.63], [6.927, 1.886, 6.999], [9.041, 2.89, 8.833], [10.054, 6.232, 9.068], [4.329, 2.135, 7.46], [6.747, 6.949, 0.86], [7.516, 2.932, 2.846], [3.954, 8.623, 9.839], [0.223, 8.176, 3.132], [8.902, 0.148, 9.833], [10.391, 4.799, 6.86], [3.644, 6.261, 0.141], [3.139, 5.978, 5.961], [3.031, 3.417, 5.475], [6.428, 7.377, 8.981], [0.532, 3.822, 10.098], [4.47, 5.821, 8.285], [3.398, 9.454, 4.221], [6.109, 1.579, 4.56], [2.61, 10.344, 8.226], [8.113, 3.438, 5.3], [1.206, 4.992, 4.501], [2.616, 0.939, 5.936], [2.617, 1.064, 3.368], [5.111, 9.322, 7.623], [10.52, 0.388, 7.165], [8.808, 8.089, 10.02]], "Si": [[2.877, 4.885, 4.834], [2.924, 2.335, 6.702], [0.817, 8.752, 1.748], [7.778, 3.841, 9.207], [2.852, 2.307, 2.39], [6.968, 5.341, 1.134], [6.543, 0.032, 1.216], [3.659, 9.122, 8.278], [0.132, 8.655, 4.723], [5.752, 2.881, 7.55], [3.056, 6.335, 7.502], [7.884, 7.459, 5.139], [0.456, 3.76, 3.538], [8.087, 1.845, 1.73], [2.403, 0.033, 4.61], [3.415, 5.11, 9.632], [0.962, 10.472, 8.367], [1.453, 0.251, 0.695], [7.402, 1.909, 5.455], [6.479, 8.415, 7.599], [7.994, 9.518, 9.621]]}}, "structure_relaxed_by_dft": {"cubic_cell_side_angstrom": 10.612, "positions_angstrom": {"Al": [[10.438, 1.059, 5.31], [8.62, 4.687, 6.483], [6.084, 5.703, 7.373], [0.41, 4.849, 8.555], [2.803, 7.78, 0.405], [8.069, 9.898, 3.933], [8.922, 10.052, 6.692], [10.564, 7.744, 9.726], [5.564, 7.991, 10.546], [1.929, 2.64, 9.671], [6.241, 7.318, 2.625], [8.195, 4.486, 3.682], [5.811, 1.753, 2.857], [4.967, 4.537, 2.582], [0.009, 5.934, 5.469], [8.258, 6.445, 9.353], [9.868, 4.031, 0.883], [3.916, 9.465, 2.558], [9.706, 1.635, 9.92], [5.228, 2.953, 0.071]], "N": [[6.683, 5.435, 2.872], [9.818, 4.495, 2.695], [7.142, 8.284, 3.795], [3.524, 3.491, 10.049], [9.473, 2.273, 0.967], [7.776, 9.396, 7.906], [8.582, 0.674, 5.263], [7.76, 5.159, 8.042], [6.563, 9.532, 10.583], [2.085, 5.537, 8.591], [0.979, 7.53, 0.56], [7.833, 0.224, 2.363], [8.762, 5.923, 5.048], [8.207, 4.858, 0.048], [6.485, 1.719, 0.894], [0.909, 0.916, 9.737], [4.424, 2.824, 2.35], [6.213, 3.213, 9.136], [2.43, 9.486, 1.392], [9.1, 8.757, 5.307], [6.657, 7.23, 6.381], [0.762, 10.207, 4.7]], "O": [[1.742, 3.46, 2.568], [5.702, 4.19, 6.572], [2.921, 7.928, 7.498], [2.307, 1.62, 0.953], [1.803, 2.669, 7.832], [3.778, 5.282, 3.581], [5.18, 0.023, 2.235], [0.193, 2.565, 4.564], [0.772, 7.46, 5.601], [4.734, 8.025, 1.829], [0.098, 10.183, 1.368], [5.576, 4.565, 0.822], [0.422, 8.99, 8.636], [6.923, 1.877, 6.993], [9.039, 2.888, 8.824], [10.025, 6.231, 9.038], [4.325, 2.113, 7.449], [6.733, 6.941, 0.866], [7.504, 2.931, 2.846], [3.939, 8.605, 9.825], [0.219, 8.143, 3.135], [8.877, 0.161, 9.82], [10.387, 4.788, 6.85], [3.663, 6.254, 0.149], [3.128, 5.972, 5.952], [3.027, 3.406, 5.472], [6.427, 7.357, 8.972], [0.534, 3.837, 10.094], [4.465, 5.812, 8.272], [3.396, 9.438, 4.222], [6.091, 1.574, 4.561], [2.612, 10.347, 8.223], [8.102, 3.431, 5.291], [1.211, 4.987, 4.487], [2.596, 0.932, 5.932], [2.615, 1.07, 3.367], [5.112, 9.314, 7.623], [10.505, 0.391, 7.152], [8.798, 8.085, 10.021]], "Si": [[2.875, 4.873, 4.828], [2.915, 2.325, 6.699], [0.8, 8.716, 1.744], [7.77, 3.839, 9.188], [2.853, 2.304, 2.379], [6.97, 5.333, 1.139], [6.529, 0.03, 1.208], [3.655, 9.118, 8.267], [0.126, 8.646, 4.721], [5.743, 2.869, 7.541], [3.046, 6.337, 7.492], [7.868, 7.442, 5.124], [0.459, 3.767, 3.513], [8.082, 1.841, 1.73], [2.392, 0.031, 4.601], [3.415, 5.104, 9.621], [0.96, 10.468, 8.358], [1.446, 0.243, 0.694], [7.394, 1.899, 5.446], [6.472, 8.394, 7.586], [7.979, 9.508, 9.61]]}}, "run_times": ["melt and quench on the learned potential PET-MAD-S 1.6 (with VASP's single points, to correct its pressure), 6 runs (100 to 102 atoms): 6,193 to 7,040 s each on 4 vCPUs (AMD EPYC).", "r²SCAN+rVV10 relaxation in VASP, 6 runs (100 to 102 atoms): 218 to 440 s each on 16 vCPUs (AMD EPYC).", "r²SCAN response to a field in VASP, 4 runs (100 atoms): 776 to 1,254 s each on 16 vCPUs (AMD EPYC).", "r²SCAN+rVV10 force constants in VASP, 4 runs (100 atoms): 319 to 607 s each on 16 vCPUs (AMD EPYC, Intel Xeon).", "r²SCAN+rVV10 elastic constants in VASP, 6 runs (100 to 102 atoms): 719 to 970 s each on 16 vCPUs (AMD EPYC, Intel Xeon).", "HSE06 levels in VASP, 4 runs (100 atoms): 126 to 195 s each on 16 vCPUs (AMD EPYC).", "r²SCAN optical spectrum in VASP, 4 runs (100 atoms): 497 to 632 s each on 16 vCPUs (AMD EPYC)."]}